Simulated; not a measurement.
{"formula": "Na2DyIO6", "space_group": "P2_1/c", "property": "relaxed structure and formation energy", "method": {"name": "r²SCAN", "program": "our DFT code", "known_error": "On compounds of trivalent lanthanides with 4f in the core in our tests, it missed measured volumes by 1.5% and five formation enthalpies by 0.1 eV per atom on average. Its competing phases and elements may have used any of our builds. Put on one zero, their energies agreed within 0.13 meV per atom in nine of ten, but about one magnetic run in fifty ended in another state."}, "notes": ["A learned potential took the relaxation's first steps, and DFT finished it. No distortion of lower symmetry was looked for, except any that an order of spins or orbitals brings, so the crystal may be unstable against one.", "The values with spin–orbit coupling rest on a further run, with no atom moved. All the others leave it out. In our tests on six compounds, our DFT code and VASP differed by 0.01 eV per atom on average in the coupling's effect on the formation energy.", "The hull is built from a list of measured and predicted phases of these elements, in the same method. Most of those were relaxed by a learned potential and then loosely by DFT, which in a few left the potential's cell as it was.", "A label such as O1 counts that element's sites, in the structure's order.", "Our list of phases has no other structure of this formula, so none was compared.", "Dy is calculated as trivalent, with its 4f electrons held in the core, so their moment and levels are left out. Its PAW file is pslibrary's, regenerated with an added f projector that was set by agreement with VASP.", "Holding 4f in the core leaves false steps in formation energy from one lanthanide to the next. In our tests against measurement, and relative to La₂O₃, the sesquioxides in plain r²SCAN are bound too weakly by 0.4 eV for each Pr, 0.25 for Nd and 0.1 for Sm, and too strongly by up to 0.1 for Tb to Er and 0.2 for Tm. Gd's and Lu's, with 4f in the valence, are 0.15 and 0.2 too weak on that scale. The steps are smaller in alloys. The energy above the hull mostly cancels these steps. A frozen 4f shell overstates the lanthanides' contraction. In our r²SCAN tests against measured cells, insulators' volumes were typically 2% too large with Pr or Nd and 1 to 2% too small with Dy to Tm, against 0.5% too large with Y, La or Lu.", "The gap in r²SCAN is usually too narrow, but the 4f levels that are left out, above all Pr's and Tb's, can really lie inside a wide gap, and make the real one narrower still.", "Its values with spin–orbit coupling are our DFT code's without it, plus the changes that VASP finds in r²SCAN, since our DFT code can't add it with our PAW files that hold 4f electrons in the core."], "structure": {"cell": {"a": 5.57, "b": 5.678, "c": 9.699, "beta": 124.89}, "sites": [["Na", "4e", 0.258, 0.0378, 0.7493], ["Dy", "2a", 0, 0, 0], ["I", "2d", 0.5, 0, 0.5], ["O", "4e", 0.1846, 0.0282, 0.2735], ["O", "4e", 0.2717, 0.6853, 0.0434], ["O", "4e", 0.3704, 0.2284, 0.0494]], "relaxed_in": "r²SCAN", "before_relaxation": {"source": "a calculated one from the Alexandria database", "space_group": "P2_1/c", "cell": {"a": 5.646, "b": 5.74, "c": 9.822, "beta": 124.97}, "sites": [["Na", "4e", 0.2565, 0.0336, 0.7491], ["Dy", "2a", 0, 0, 0], ["I", "2d", 0.5, 0, 0.5], ["O", "4e", 0.1864, 0.0265, 0.2725], ["O", "4e", 0.2716, 0.6882, 0.0419], ["O", "4e", 0.3655, 0.2295, 0.0478]]}}, "values": {"formation_energy_eV_per_atom": -1.851, "energy_above_hull_meV_per_atom": 0, "band_gap_eV": 3.46, "gap_is_direct": false, "least_direct_gap_eV": 3.49, "density_g_per_cm3": 5.69, "volume_Å3_per_atom": 12.58, "magnetic_order_without_4f_moments": "none", "formation_energy_with_spin_orbit_eV_per_atom": -1.841, "band_gap_with_spin_orbit_eV": 3.46, "least_direct_gap_with_spin_orbit_eV": 3.49, "dimensions_of_bonding": 3, "is_polar": false, "nearest_neighbours_Å": {"I–O": 1.87, "Dy–O": 2.22, "Na–O": 2.38}, "neighbours": {"Na": "8 O at 2.38 to 2.82 Å [2 more O at 3.26 to 3.27 Å]", "Dy": "6 O (2 at 2.22 and 4 at 2.24 Å) [DyO₆ octahedron]", "I": "6 O (2 at 1.87 and 4 at 1.88 Å) [IO₆ octahedron]", "O1": "1 I at 1.88 Å, 1 Dy at 2.24 Å and 2 Na at 2.38 and 2.53 Å", "O2": "1 I at 1.87 Å, 1 Dy at 2.22 Å and 3 Na (1 at 2.40, 1 at 2.71 and 1 at 2.81 Å)", "O3": "1 I at 1.88 Å, 1 Dy at 2.24 Å and 3 Na (1 at 2.40, 1 at 2.70 and 1 at 2.82 Å)"}, "shortest_distances_of_other_pairs_Å": {"Na–Dy": 3.29, "Na–Na": 3.91}, "lowest_mixture_of_other_formulas": [{"formula": "Na5IO6", "space_group": "C2/m", "share_of_atoms": 0.35, "formation_energy_eV_per_atom": -1.462, "structure_is_from": "the Materials Project"}, {"formula": "Dy6IO12", "space_group": "R-3", "share_of_atoms": 0.317, "formation_energy_eV_per_atom": -3.202, "structure_is_from": "Alexandria"}, {"formula": "NaIO3", "space_group": "Pnma", "share_of_atoms": 0.271, "formation_energy_eV_per_atom": -0.956, "structure_is_from": "the Materials Project"}, {"formula": "O2", "space_group": "C2/m", "share_of_atoms": 0.062, "formation_energy_eV_per_atom": -0.028, "structure_is_from": "the Materials Project"}], "energy_above_that_mixture_meV_per_atom": -65}, "notes_on_the_results": {"notes": ["Through its 8 O, Na shares faces with 1 Dy and 1 I, edges with 4 Na, 2 Dy and 2 I, and corners with 6 Na, 1 Dy and 1 I. Through its 6 O, Dy shares faces with 2 Na, edges with 4 Na, and corners with 2 Na and 6 I. Through its 6 O, I shares faces with 2 Na, edges with 4 Na, and corners with 2 Na and 6 Dy.", "The formation energy is relative to bcc Na, hcp Dy (taken without spin, though weak 5d moments would lower that metal by about 20 meV per atom in r²SCAN with 4f frozen), solid I₂ and O₂ molecules.", "The relaxed crystal is itself among the listed phases, one from Alexandria.", "No moments survive from a start with parallel spins.", "The band gap is indirect, from the zone-boundary point k = (0.5, 0, 0) to Γ. The least direct gap lies at Γ. Here k is in the reciprocal axes of the conventional cell.", "In VASP's r²SCAN, the gap with spin–orbit coupling is 3.42 eV, against 3.42 eV without it."]}, "run_times": {"relaxation_and_ground_state": ["The learned potential PET-OMat, first guess at the structure, which DFT may not use (20 atoms): 15 s on 4 vCPUs (AMD EPYC).", "Our DFT code, r²SCAN single point (20 atoms, 36 k-points, spin-polarised): 9 s on 4 vCPUs (AMD EPYC).", "Our DFT code, r²SCAN single point (20 atoms, 150 k-points): 10 s on 16 vCPUs (Intel Xeon).", "Our DFT code, r²SCAN relaxation (20 atoms, 36 k-points, 5 steps): 6 s on 16 vCPUs (AMD EPYC).", "Our DFT code, r²SCAN single point with band energies, 2 runs (20 atoms, 36 k-points): 5 s (bands at 38 k-points) and 6 s (bands at 96 k-points) on 16 vCPUs (AMD EPYC)."]}}